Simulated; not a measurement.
{"formula": "Ba3Sc2Sb4", "space_group": "C2/m", "property": "effective masses", "method": {"name": "r²SCAN+rVV10 without spin–orbit coupling or phonons, as the bare bands' conductivity masses, averaged over each edge's carriers at 300 K", "program": "The DFT code and BoltzTraP2 26.3.1"}, "notes": ["A carrier's mass is the harmonic mean over directions.", "The distance to the next band is the least at one k-point, among the states within 0.1 eV of the edge.", "Coordinates of k are in the reciprocal axes of the conventional cell."], "caution": "Some of these results are doubtful; see the notes after them.", "structure": {"cell": {"a": 18.062, "b": 4.738, "c": 8.402, "beta": 111.35}, "sites": [["Ba", "2a", 0, 0, 0], ["Ba", "4i", 0.1241, 0, 0.5438], ["Sc", "4i", 0.3262, 0, 0.017], ["Sb", "4i", 0.2174, 0, 0.2008], ["Sb", "4i", 0.4752, 0, 0.2705]], "relaxed_in": "r²SCAN+rVV10", "starting_structure": "a calculated one from the Alexandria database"}, "values": {"electron_mass_mₑ": 2.2, "electron_masses_by_direction_mₑ": {"at 3° from c": 1.6, "along b": 1.6, "at 3° from the normal to the bc plane": 10}, "electron_density_of_states_mass_mₑ": 5.5, "effective_density_of_conduction_states_at_300_K_per_cm3": 3.3e+20, "conduction_bottom_at": "near k = (0, 0.33, 0.5)", "distance_to_the_next_conduction_band_eV": 0.07, "hole_mass_mₑ": 0.57, "hole_masses_by_direction_mₑ": {"at 9° from c": 0.28, "at 9° from the normal to the bc plane": 1.0, "along b": 1.4}, "hole_density_of_states_mass_mₑ": 1.0, "effective_density_of_valence_states_at_300_K_per_cm3": 2.5e+19, "valence_top_at": "near k = (1, 0.12, 0)", "distance_to_the_next_valence_band_eV": 0.71}, "ground_state": {"method": "r²SCAN+rVV10", "program": "dft", "energy_above_hull_meV_per_atom": 74, "magnetic_order": "none"}, "notes_on_the_results": {"notes": ["HSE06 puts the conduction bottom at zone-boundary point k = (0.5, 0.5, −0.5), so the electrons' masses may differ from these.", "The gap of these bands, 0.10 eV, is well under HSE06's with spin–orbit coupling, 0.35, so a light band's mass is probably too light.", "The remaining notes are on the crystal's structure and ground state.", "In r²SCAN+rVV10, a gap as narrow as this crystal's is often half the real one, or less."], "on_the_method": {"known_error": "These bands' gap is far from HSE06's, which our tests don't cover, and a light band's mass can then be off by a factor of two or more."}}, "run_times": {"this_property": ["r²SCAN+rVV10 single point with band energies, 6 runs (9 atoms, 80 k-points): from 9 s (bands at 50 k-points) to 23 s (bands at 320 k-points) on 16 vCPUs (AMD EPYC), summing to 1.7 min.", "r²SCAN+rVV10 single point with band energies (9 atoms, 80 k-points, bands at 2 k-points): 11 s on 4 vCPUs (AMD EPYC).", "BoltzTraP2, band interpolation and Boltzmann transport (9 atoms, 3 bands, 821 irreducible k-points): 26 s on 4 vCPUs (AMD EPYC).", "Together these used 30 vCPU-minutes."]}}